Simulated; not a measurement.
{"formula": "BaNb2O6", "space_group": "Pmma", "property": "infrared spectrum", "method": {"name": "r²SCAN, from the harmonic vibrations at Γ and the Born charges", "program": "dft", "known_error": "In our tests of r²SCAN on 200 measured infrared and Raman lines of 41 crystals, half of the frequencies were within 1.6% and nine in ten within 7%, soft ones worst, but no intensity was compared with a measurement."}, "notes": ["By symmetry, the optical modes are 8Ag + 3B1g + 8B2g + 5B3g, seen in Raman spectra alone; 9B1u + 5B2u + 9B3u, seen in infrared spectra alone; and 4Au, seen in neither.", "The lines are at their harmonic, transverse frequencies, and a negative one is imaginary. Stability away from Γ wasn't calculated. Only some are described one by one, mostly the strongest. Intensities are areas, averaged over directions and for a mole of the formula as it's written. A relative one has the largest as 100, and is null where symmetry forbids the line. Brackets give the direction of the field that is absorbed. Only the main shares of the kinetic energy are given. A line with no motion named may still stretch bonds.", "The remaining notes are on the crystal's structure and ground state.", "A real form can lie above another if it is made at high pressure or temperature. DFT can also misrank two forms, as r²SCAN puts rutile above anatase, and hcp Co above bcc.", "The gap in r²SCAN is typically 20 to 30% too narrow, by our tests."], "caution": "Some of these results are doubtful; see the notes after them.", "structure": {"cell": {"a": 10.506, "b": 3.924, "c": 6.161}, "sites": [["Ba", "2e", 0.25, 0, 0.1828], ["Nb", "4j", 0.0775, 0.5, 0.7147], ["O", "2b", 0, 0.5, 0], ["O", "2f", 0.25, 0.5, 0.844], ["O", "4i", 0.0849, 0, 0.7205], ["O", "4j", 0.1076, 0.5, 0.3968]], "relaxed_in": "r²SCAN", "starting_structure": "a calculated one from the Materials Project"}, "values": {"infrared_active_lines": 23, "strongest_line_cm-1": null, "as_calculated_for_the_unstable_structure": {"strongest_line_cm-1": null, "its_intensity_km_per_mol": null, "total_intensity_km_per_mol": 20980, "highest_polar_longitudinal_frequency_cm-1": 897, "lines": [{"frequency_cm-1": -207, "symmetry": "B2u (∥ b)", "relative_intensity": 100, "raman_active": false, "kinetic_energy": "O 64%, Nb 36%", "motion": "stretches Nb–O"}, {"frequency_cm-1": -161, "symmetry": "Au", "relative_intensity": null, "raman_active": false, "kinetic_energy": "Nb 68%, O 32%", "motion": "stretches Nb–O"}, {"frequency_cm-1": -85, "symmetry": "B3u (∥ a)", "relative_intensity": 9, "raman_active": false, "kinetic_energy": "O 89%"}, {"frequency_cm-1": -12, "symmetry": "B1u (∥ c)", "relative_intensity": 19, "raman_active": false, "kinetic_energy": "O 58%, Ba 39%"}, {"frequency_cm-1": 162, "symmetry": "B1u (∥ c)", "relative_intensity": 23, "raman_active": false, "kinetic_energy": "Nb 53%, O 36%"}, {"frequency_cm-1": 354, "symmetry": "B1u (∥ c)", "relative_intensity": 30, "raman_active": false, "kinetic_energy": "O 70%, Nb 30%", "motion": "stretches Nb–O"}, {"frequency_cm-1": 401, "symmetry": "B3u (∥ a)", "relative_intensity": 16, "raman_active": false, "kinetic_energy": "O 86%", "motion": "stretches Nb–O"}, {"frequency_cm-1": 514, "symmetry": "B2u (∥ b)", "relative_intensity": 32, "raman_active": false, "kinetic_energy": "O 100%", "motion": "stretches Nb–O"}, {"frequency_cm-1": 577, "symmetry": "B3u (∥ a)", "relative_intensity": 16, "raman_active": false, "kinetic_energy": "O 99%", "motion": "stretches Nb–O"}, {"frequency_cm-1": 841, "symmetry": "B1u (∥ c)", "relative_intensity": 6, "raman_active": false, "kinetic_energy": "O 96%", "motion": "stretches Nb–O"}], "all_absorbing_lines_cm-1": [-207, -85, -12, 44, 61, 89, 115, 162, 197, 214, 246, 270, 308, 333, 354, 401, 448, 477, 514, 574, 577, 841, 841], "their_relative_intensities": [100, 9, 19, 5, 1, 2, 0, 23, 3, 3, 7, 2, 1, 0, 30, 16, 5, 6, 32, 5, 16, 0, 6]}}, "ground_state": {"method": "r²SCAN", "program": "dft", "energy_above_hull_meV_per_atom": 36, "magnetic_order": "none"}, "notes_on_the_results": {"notes": ["The mode at 207i cm⁻¹ would give the strongest line if its frequency were real. No line or strength counts as a value, since the structure is unstable.", "The Born charges, as means over directions and each element's atoms, are 2.89 for Ba, 8.13 for Nb and −3.19 for O.", "An imaginary frequency means that in r²SCAN the crystal would distort along that vibration. Moving the atoms along the vibration at 207i cm⁻¹ would lower the space group to Pma2.", "The remaining notes are on the crystal's structure and ground state.", "The crystal lies 36 meV per atom above another structure of this formula, a measured one (COD 1534920) in space group P2_1/c."]}, "run_times": {"this_property": ["r²SCAN DFPT Γ-point phonons, permittivity and Born charges with their ground state (18 atoms, 60 k-points, 240-point k-mesh for the field's response in a reduced basis): 5.7 min on 16 vCPUs (AMD EPYC)."]}}